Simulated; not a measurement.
{"title": "Si₂H₆(g) → SiH₃* + SiH₃*, at the two atoms of one dimer (bare In and bare P) on InP(001)-2×4 with mixed dimers", "sort": "dissociative adsorption", "process": "epitaxy on InP from the vapour, or its doping, pretreatment or contamination", "equation": "Si₂H₆(g) → SiH₃* + SiH₃*", "surface": "InP(001)-2×4 with mixed dimers: one In–P dimer on a whole layer of paired In atoms. It is clean. The site is the two atoms of one dimer (In and P), which are bare. In the equation, * marks a group on the surface.", "molecules": ["disilane"], "series": [{"series": "dissociative adsorption, as the reaction changes (crystal: InP; face: (001)-2×4 with mixed dimers; cover of the other sites: none; at the two atoms of one dimer (bare In and bare P))", "what_changes": "the reaction", "here": "Si₂H₆(g) → SiH₃* + SiH₃*"}, {"series": "dissociative adsorption, as the crystal changes (reaction: Si₂H₆(g) → SiH₃* + SiH₃*; face: (001)-2×4 with mixed dimers; cover of the other sites: none; site: the two atoms of one dimer)", "what_changes": "the crystal", "here": "InP, at the two atoms of one dimer (bare In and bare P)"}, {"series": "dissociative adsorption, as the face changes (reaction: Si₂H₆(g) → SiH₃* + SiH₃*; crystal: InP; cover of the other sites: none)", "what_changes": "the face", "here": "(001)-2×4 with mixed dimers, at the two atoms of one dimer (bare In and bare P)"}], "method": {"slab": "The slab has 7 atomic layers, and was built at the bulk's r²SCAN+rVV10 lattice constants. Its lowest two layers are held, as is the underside's ending of H on three dangling bonds in four. The top's reconstruction and cover were chosen, and weren't tested against others. For this record DFT relaxed all but the 56 held atoms of the slab's 124 (In₅₀P₅₀H₂₄), in a periodic cell of 16.65 by 16.65 Å at 90° (2.77 nm²) that is 27.5 Å high.", "dft": "Plane-wave PAW DFT in our DFT code, with a cutoff of 510 eV (around which the plane waves fade out), the single k-point (0.25, 0.25), Gaussian smearing of 0.02 eV and a dipole correction. Each gas is one molecule in a box, at the same cutoff. Structures were converged on r²SCAN+rVV10's own forces, to 0.03 eV/Å unless a doubt says otherwise, by our optimiser, in which a learned potential only chooses the next point. Each energy is then a single point with a search for lower electronic states, magnetic ones included. The values in HSE06-D3(BJ), rev-vdW-DF2 and RPBE are such single points on r²SCAN+rVV10's structures, and not those methods' own minima or saddles. RPBE has no dispersion term, so can put a state that dispersion binds, as it does a large adsorbed molecule, far too high.", "search": "Paths were searched with the potential PET-MAD (PET-MAD-S 1.6, learned from r²SCAN without spin), with D3(BJ) added. From 2 choices of reacting atoms it relaxed 138 poses with the bonds half made, tried to climb from 22 of them to saddles, and drove the bonds from 10 other starts, and found 14 paths, repeats included. The choices were of these sorts: SiH₃ goes to the In atom and SiH₃ to the P atom; SiH₃ goes to the P atom and SiH₃ to the In atom. 3 of the lowest paths were then tried in DFT. The record gives one that runs downhill from the gas if there is one, and otherwise the lowest, preferring those without side reactions. Each saddle has a negative curvature in DFT, and was followed down on both sides. A lower path, or another reaction altogether, may exist. Any barrier between the gas and the path's start wasn't searched for in DFT. For the adsorbed gas, DFT also began from a like step's form, with this step's elements put in and relaxed on a learned potential.", "zero_point_terms": "They are harmonic, from the vibrations of 14 atoms at and around the reacting bonds, with all the others held. Each is for r²SCAN+rVV10's own states, and needn't suit a method whose value is between others.", "warnings": "The optimiser's points go through the program's interface for dynamics, which can warn of a trajectory's energy whenever the search jumps to an unrelated structure. A real change of electronic state at a given structure shows against its single point, and is then listed as a doubt."}, "known_errors": ["This sort of step missed our check against measurements. Against 3 measured activation energies of hydrides' and HCl's sticking on Si(001) and Ge(001), with zero-point terms added and the lowest of our mechanisms for each, r²SCAN+rVV10 was off by 0.33 eV on average (98% of their mean size), and too low in each. On the same structures the error was 0.26 eV (77%) in HSE06-D3(BJ), 0.21 eV (62%) in rev-vdW-DF2, 0.19 eV (57%) in RPBE. An apparent activation energy of sticking is only a rough measure of the saddle's energy from the gas.", "In 94 random steps of this kind, a second search with two to four times the tries found a path more than 0.1 eV lower, or one with no barrier, in 6, where barriers averaged 1.0 eV. Six slower ones hadn't ended, and neither search can find a mechanism that wasn't among its routes.", "On our structures, mostly of non-metals, VASP's single points repeated 133 of r²SCAN+rVV10's barriers to 0.008 eV on average (1% of their mean size), and 159 reaction energies to 0.012 eV (1%). A finer k-mesh moved such values by under 0.01 eV on average (under 1%), and by 0.17 eV at most.", "Energies are electronic ones, extrapolated to no smearing, with no zero-point, thermal or entropy terms and no spin–orbit coupling. They hold for this slab and coverage, and the slab's size wasn't varied for this case."], "doubts": ["Some of these results are doubtful; see the notes after them."], "reacting_bonds": {"site_and_mechanism": "SiH₃ goes to the P atom and SiH₃ to the In atom", "bonds_to_form": ["Si125–P3", "Si126–In2"], "bonds_to_break": ["Si125–Si126"]}, "outcome": "One saddle was found on the path.", "values": [{"quantity": "barrier", "definition": "The energy of the saddle less that of the adsorbed complex. The path itself starts 0.04 eV above the latter, and no barrier between those two was calculated. In RPBE, another of the path's saddles or minima gives a larger value, which is the one given.", "eV": {"r²SCAN+rVV10": 1.0, "HSE06-D3(BJ)": 0.95, "rev-vdW-DF2": 1.01, "RPBE": 1.04}, "agreement": "The slab's 3 methods with dispersion span 0.06 eV, or 6% of r²SCAN+rVV10's value.", "zero_point_term_to_add_eV": {"r²SCAN+rVV10": -0.06}}, {"quantity": "saddle's energy from the gas", "definition": "The energy of the saddle less that of the reactants apart. It's negative where the saddle lies below the gas's level.", "eV": {"r²SCAN+rVV10": 0.62, "HSE06-D3(BJ)": 0.41, "rev-vdW-DF2": 0.69, "RPBE": 1.19}, "agreement": "The slab's 3 methods with dispersion agree on the sign, and span 0.28 eV, or 45% of r²SCAN+rVV10's value. RPBE, without dispersion, has the same sign as r²SCAN+rVV10.", "zero_point_term_to_add_eV": {"r²SCAN+rVV10": -0.03}}, {"quantity": "reverse barrier", "definition": "The energy of the saddle less that of the path's end.", "eV": {"r²SCAN+rVV10": 0.66, "HSE06-D3(BJ)": 0.61, "rev-vdW-DF2": 0.68, "RPBE": 0.71}, "agreement": "The slab's 3 methods with dispersion span 0.07 eV, or 11% of r²SCAN+rVV10's value.", "zero_point_term_to_add_eV": {"r²SCAN+rVV10": -0.01}}, {"quantity": "largest rise", "definition": "Each method's own largest rise from one state to a later one, between the reactants and the products, among the states that it calculated. In r²SCAN+rVV10 it's from the adsorbed complex to the saddle.", "eV": {"r²SCAN+rVV10": 1.0, "HSE06-D3(BJ)": 0.95, "rev-vdW-DF2": 1.01, "RPBE": 1.19}, "agreement": "The slab's 3 methods with dispersion span 0.06 eV, or 6% of r²SCAN+rVV10's value.", "zero_point_term_to_add_eV": {"r²SCAN+rVV10": -0.06}}, {"quantity": "adsorption energy", "definition": "The energy of the adsorbed complex less that of the reactants apart. It's negative where the gas binds, before it reacts. Only places near the reacting sites were searched.", "eV": {"r²SCAN+rVV10": -0.39, "HSE06-D3(BJ)": -0.54, "rev-vdW-DF2": -0.32, "RPBE": 0.21}, "agreement": "The slab's 3 methods with dispersion agree on the sign, and span 0.22 eV, or 56% of r²SCAN+rVV10's value. RPBE, without dispersion, has the opposite sign to r²SCAN+rVV10.", "zero_point_term_to_add_eV": {"r²SCAN+rVV10": 0.02}}, {"quantity": "reaction energy", "definition": "The energy of the path's end less that of the reactants apart. It's negative where the step releases energy. The product is the minimum in which this path ends, and may not be the lowest.", "eV": {"r²SCAN+rVV10": -0.05, "HSE06-D3(BJ)": -0.2, "rev-vdW-DF2": 0.02, "RPBE": 0.48}, "agreement": "The slab's 3 methods with dispersion lie on both sides of zero, and span 0.22 eV. RPBE, without dispersion, has the opposite sign to r²SCAN+rVV10.", "zero_point_term_to_add_eV": {"r²SCAN+rVV10": -0.02}}, {"quantity": "reaction energy to the lowest product found", "definition": "The same equation's energy, to the lowest product of a separate search over sites and conformers, which a learned potential proposed and DFT relaxed. No path to that product was calculated. This case's series take this value. Its route or site, before it relaxed: SiH₃ goes to the In atom and SiH₃ to the P atom. In it In2 is bonded to Si125, P3, In11 and In10; P3 is bonded to Si126, In15, In14 and In2; Si125 is bonded to H131, H132, H130 and In2; Si126 is bonded to H129, H128, H127 and P3.", "eV": {"r²SCAN+rVV10": -1.15, "HSE06-D3(BJ)": -1.35, "rev-vdW-DF2": -1.01, "RPBE": -0.58}, "agreement": "The slab's 3 methods with dispersion agree on the sign, and span 0.34 eV, or 30% of r²SCAN+rVV10's value. RPBE, without dispersion, has the same sign as r²SCAN+rVV10."}], "rate_constants": {"about": "log₁₀ of rates in s⁻¹ over one saddle at one site, by harmonic transition-state theory. Each takes its method's energies, and r²SCAN+rVV10's quantum vibrations of the atoms that the zero-point terms cover, with those under 50 cm⁻¹ raised to that. The spread is that of the methods with dispersion. It isn't the whole error, since tunnelling, other paths, anharmonic motion and the other atoms' entropy are left out. None is given where a barrier is too low for the theory, or from a molecule that the method binds by under 3kT. They haven't been checked against measurements, and aren't rates of growth or etching.", "tables": [{"of": "From the gas over the saddle. It's for a free site and an ideal gas at 1 Torr, and holds while adsorbed molecules mostly desorb again. None is given where they would mostly fill the site.", "rates": [{"celsius": 400, "log10_per_second": {"r²SCAN+rVV10": -3.0, "HSE06-D3(BJ)": -1.4, "rev-vdW-DF2": -3.5, "RPBE": -7.2}, "spread_in_decades": 2.1}, {"celsius": 550, "log10_per_second": {"r²SCAN+rVV10": -2.0, "HSE06-D3(BJ)": -0.8, "rev-vdW-DF2": -2.5, "RPBE": -5.5}, "spread_in_decades": 1.7}, {"celsius": 700, "log10_per_second": {"r²SCAN+rVV10": -1.4, "HSE06-D3(BJ)": -0.3, "rev-vdW-DF2": -1.7, "RPBE": -4.3}, "spread_in_decades": 1.4}]}, {"of": "From the adsorbed complex over the saddle. The molecule can desorb instead, so this doesn't rank gases by how readily they react. In RPBE another saddle or minimum gives a larger rise, so there the step is probably slower.", "rates": [{"celsius": 400, "log10_per_second": {"r²SCAN+rVV10": 4.8, "HSE06-D3(BJ)": 5.2, "rev-vdW-DF2": 4.7, "RPBE": null}, "spread_in_decades": 0.5}, {"celsius": 550, "log10_per_second": {"r²SCAN+rVV10": 6.1, "HSE06-D3(BJ)": 6.4, "rev-vdW-DF2": 6.0, "RPBE": null}, "spread_in_decades": 0.4}, {"celsius": 700, "log10_per_second": {"r²SCAN+rVV10": 7.0, "HSE06-D3(BJ)": 7.3, "rev-vdW-DF2": 6.9, "RPBE": null}, "spread_in_decades": 0.4}]}, {"of": "Backwards from the path's end over the saddle.", "rates": [{"celsius": 400, "log10_per_second": {"r²SCAN+rVV10": 6.8, "HSE06-D3(BJ)": 7.2, "rev-vdW-DF2": 6.7, "RPBE": 6.5}, "spread_in_decades": 0.5}, {"celsius": 550, "log10_per_second": {"r²SCAN+rVV10": 7.6, "HSE06-D3(BJ)": 8.0, "rev-vdW-DF2": 7.6, "RPBE": 7.4}, "spread_in_decades": 0.4}, {"celsius": 700, "log10_per_second": {"r²SCAN+rVV10": 8.3, "HSE06-D3(BJ)": 8.5, "rev-vdW-DF2": 8.2, "RPBE": 8.0}, "spread_in_decades": 0.3}]}]}, "states": {"about": "All of these are r²SCAN+rVV10's, unless a key names another method. An atom's number is its place in the cell, and a bonded neighbour is any atom within about 1.3 times the sum of the covalent radii, which at a saddle can be a mere contact. Energies count from the surface before the step, with any arriving gas far away. An imaginary wavenumber is from DFT's curvature along a direction that the optimiser's model gave, so its size is a lower limit. Stiff vibrations are the harmonic ones above 1300 cm⁻¹, of the atoms around the reacting bonds alone. Bader's charges are left out where their basins were doubtful, and on a slab with covalent bonds between like atoms, where their signs can mislead. Löwdin's are on another scale, and are too positive by the electrons that their orbitals miss, as their mean shows. A slab's gap and edges are those of the whole thin slab at its k-points, surface states and underside included, so they aren't the material's own. Those points omit Γ, so they can overstate even the slab's gap, and serve only to compare states. Where a molecule has no bound empty level, its LUMO is a state of its box. The dipole is the whole cell's, and is positive where its positive end is on top.", "in_order": [{"state": "the surface before the step", "is": "a minimum", "bonded_neighbours_Å": {"In2": "P3 2.56, In11 2.82, In10 2.82", "P3": "In15 2.56, In14 2.56, In2 2.56"}, "bader_charges_e": {"In2": 0.45, "P3": -0.83}, "loewdin_charges_e": {"In2": 0.25, "P3": -0.33, "mean of all atoms": 0.03}, "gap_eV": {"r²SCAN+rVV10": 1.38, "HSE06-D3(BJ)": 1.7}, "band_edges_from_the_vacuum_eV": {"r²SCAN+rVV10": {"highest_filled": -4.67, "lowest_empty": -3.29}, "HSE06-D3(BJ)": {"highest_filled": -4.77, "lowest_empty": -3.07}}, "dipole_e_Å": 0.25}, {"state": "the arriving gas", "is": "a molecule of Si₂H₆", "lengths_Å": {"Si125–Si126": 2.34}, "stiff_vibrations_per_cm": [2209, 2214, 2215, 2216, 2224, 2225], "bonded_neighbours_Å": {"Si125": "H130 1.48, H131 1.48, H132 1.48, Si126 2.34", "Si126": "H129 1.48, H128 1.48, H127 1.48, Si125 2.34"}, "loewdin_charges_e": {"Si125": 0.4, "Si126": 0.4, "mean of all atoms": 0.05}, "homo_lumo_gap_eV": {"r²SCAN+rVV10": 7.19, "HSE06-D3(BJ)": 7.45}}, {"state": "the adsorbed complex", "is": "a minimum off the path, the lowest that was found with the gas whole, which may lie at another site", "energy_eV": -0.39, "lengths_Å": {"Si125–Si126": 2.34, "H127–In2": 2.52, "Si126–In2": 3.58}, "stiff_vibrations_per_cm": [2080, 2190, 2201, 2203, 2219, 2243], "bonded_neighbours_Å": {"In2": "P3 2.57, In10 2.82, In11 2.82", "Si125": "H132 1.48, H131 1.49, H130 1.49, Si126 2.34", "Si126": "H129 1.48, H128 1.49, H127 1.50, Si125 2.34", "H127": "Si126 1.50"}, "loewdin_charges_e": {"In2": 0.21, "Si125": 0.39, "Si126": 0.42, "H127": -0.09, "mean of all atoms": 0.03}, "gap_eV": {"r²SCAN+rVV10": 1.38, "HSE06-D3(BJ)": 1.71}, "dipole_e_Å": 0.35}, {"state": "the path's start", "is": "a minimum", "energy_eV": -0.34, "lengths_Å": {"Si125–P3": 3.61, "Si126–In2": 3.5, "Si125–Si126": 2.35}, "stiff_vibrations_per_cm": [2045, 2188, 2198, 2200, 2232, 2241], "bonded_neighbours_Å": {"In2": "P3 2.58, In11 2.82, In10 2.82", "P3": "In15 2.56, In14 2.56, In2 2.58", "Si125": "H132 1.48, H131 1.49, H130 1.49, Si126 2.35", "Si126": "H129 1.48, H128 1.49, H127 1.51, Si125 2.35"}, "loewdin_charges_e": {"In2": 0.21, "P3": -0.35, "Si125": 0.39, "Si126": 0.43, "mean of all atoms": 0.03}, "gap_eV": {"r²SCAN+rVV10": 1.39, "HSE06-D3(BJ)": 1.72}, "dipole_e_Å": 0.37}, {"state": "the saddle", "is": "a saddle", "energy_eV": 0.62, "lengths_Å": {"Si125–P3": 2.36, "Si126–In2": 3.12, "Si125–Si126": 2.6}, "angles_deg": {"Si126–Si125–P3": 79, "Si125–Si126–In2": 95}, "imaginary_wavenumber_per_cm": 79, "stiff_vibrations_per_cm": [1690, 1840, 2079, 2095, 2098, 2156], "bonded_neighbours_Å": {"In2": "H127 2.04, P3 2.63, In10 2.80, In11 2.82, Si126 3.12", "P3": "Si125 2.36, In15 2.57, In14 2.57, In2 2.63", "Si125": "H131 1.49, H130 1.50, H132 1.54, P3 2.36, Si126 2.60", "Si126": "H129 1.51, H128 1.51, H127 1.58, Si125 2.60, In2 3.12"}, "bader_charges_e": {"In2": 0.52, "P3": -1.07, "Si125": 2.46, "Si126": 1.6, "sum over the atoms from the gas": -0.09}, "loewdin_charges_e": {"In2": 0.23, "P3": -0.22, "Si125": 0.45, "Si126": 0.23, "mean of all atoms": 0.03}, "gap_eV": {"r²SCAN+rVV10": 0.98, "HSE06-D3(BJ)": 1.43}, "dipole_e_Å": -0.2, "other_bonds_since_the_reactants": "In2–H127 formed"}, {"state": "the path's end", "is": "a minimum", "energy_eV": -0.05, "lengths_Å": {"Si125–P3": 2.23, "Si126–In2": 2.78, "Si125–Si126": 4.32}, "stiff_vibrations_per_cm": [1988, 1997, 2004, 2183, 2211, 2216], "bonded_neighbours_Å": {"In2": "P3 2.74, Si126 2.78, In11 2.85, In10 2.86", "P3": "Si125 2.23, In15 2.60, In14 2.60, In2 2.74", "Si125": "H130 1.48, H131 1.48, H132 1.49, P3 2.23", "Si126": "H127 1.53, H129 1.53, H128 1.53, In2 2.78"}, "bader_charges_e": {"In2": 0.61, "P3": -1.24, "Si125": 2.65, "Si126": 1.59, "sum over the atoms from the gas": 0.16}, "loewdin_charges_e": {"In2": 0.29, "P3": -0.23, "Si125": 0.52, "Si126": 0.04, "mean of all atoms": 0.03}, "gap_eV": {"r²SCAN+rVV10": 1.34, "HSE06-D3(BJ)": 1.67}, "dipole_e_Å": -0.12}]}, "structures": {"about": "Positions in Å of the reacting groups and the atoms that hold them, with the vacuum along +z. The slab is periodic in its plane, so two bonded atoms may be printed a cell apart. The minima and saddles are r²SCAN+rVV10's.", "the path's start": "In2 8.38 7.40 15.53; P3 8.39 9.97 15.80; In10 6.03 6.27 14.44; In11 10.73 6.31 14.43; In14 6.46 10.34 14.16; In15 10.31 10.32 14.14; Si125 10.80 9.25 18.40; Si126 8.78 8.17 18.92; H127 8.46 7.15 17.85; H128 8.90 7.38 20.17; H129 7.62 9.09 19.03; H130 11.80 8.91 19.45; H131 11.33 8.76 17.10; H132 10.65 10.72 18.35", "the saddle": "In2 8.37 7.19 15.74; P3 8.40 9.81 15.57; In10 6.07 6.26 14.43; In11 10.72 6.31 14.46; In14 6.34 10.35 14.12; In15 10.43 10.35 14.09; Si125 8.46 10.95 17.63; Si126 7.59 8.62 18.40; H127 8.46 7.46 17.76; H128 7.39 7.98 19.75; H129 6.29 8.33 17.71; H130 7.31 11.53 18.40; H131 9.71 10.82 18.43; H132 8.80 12.22 16.84", "the path's end": "In2 8.39 7.09 16.08; P3 8.39 9.78 15.53; In10 6.18 6.28 14.48; In11 10.60 6.32 14.46; In14 6.30 10.34 14.09; In15 10.49 10.32 14.09; Si125 8.41 11.06 17.35; Si126 8.43 7.01 18.86; H127 9.57 7.68 18.09; H128 8.39 5.74 18.01; H129 7.30 7.73 18.14; H130 7.16 10.85 18.13; H131 9.58 10.72 18.21; H132 8.50 12.49 16.97"}, "notes_on_the_results": {"doubts": ["This path leaves a fragment's three H atoms on its site's side, like an umbrella blown inside out. So the path's reaction energy, and any reverse barrier, are those of a form that lies well above the plain product."]}, "run_times": ["relaxations with the learned potential PET-MAD and D3(BJ) (124 atoms): 37 s on 8 vCPUs (AMD EPYC).", "search for the step's paths with the learned potential PET-MAD and D3(BJ) (132 atoms): 4,901 s on 16 vCPUs (AMD EPYC).", "r²SCAN+rVV10 relaxation in our DFT code, with the learned potential PET-MAD choosing the steps, 6 runs (124 to 132 atoms): 104 to 472 s each on 16 vCPUs (AMD EPYC, AMD EPYC 9755, Intel Xeon).", "r²SCAN+rVV10 single point in our DFT code, with a search for lower electronic states, 9 runs (124 to 132 atoms): 172 to 485 s each on 16 vCPUs (AMD EPYC, AMD EPYC 9755, Intel Xeon).", "r²SCAN+rVV10 relaxation of a molecule in our DFT code, with the learned potential PET-MAD choosing the steps (8 atoms): 16 s on 8 vCPUs (AMD EPYC).", "r²SCAN+rVV10 single point of a molecule in our DFT code, with a search for lower electronic states (8 atoms): 25 s on 8 vCPUs (AMD EPYC).", "r²SCAN+rVV10 search for saddles and their ends in our DFT code, with the learned potential PET-MAD choosing the steps (132 atoms): 1,277 s on 16 vCPUs (AMD EPYC).", "rev-vdW-DF2 single point of a molecule in our DFT code, with a search for lower electronic states (8 atoms): 11 s on 8 vCPUs (AMD EPYC).", "RPBE single point of a molecule in our DFT code, with a search for lower electronic states (8 atoms): 6 s on 8 vCPUs (AMD EPYC).", "HSE06-D3(BJ) single point of a molecule in our DFT code, with a search for lower electronic states (8 atoms): 13 s on 8 vCPUs (AMD EPYC).", "rev-vdW-DF2 single point in our DFT code, with a search for lower electronic states, 2 runs (124 to 132 atoms): 105 to 137 s each on 16 vCPUs (AMD EPYC).", "RPBE single point in our DFT code, with a search for lower electronic states, 2 runs (124 to 132 atoms): 161 to 253 s each on 16 vCPUs (Intel Xeon).", "HSE06-D3(BJ) single point in our DFT code, with a search for lower electronic states (124 atoms): 2,282 s on 16 vCPUs (Intel Xeon).", "rev-vdW-DF2 single points on 4 structures in our DFT code, with a search for lower electronic states (132 atoms): 1,407 s on 16 vCPUs (AMD EPYC 9755).", "RPBE single points on 4 structures in our DFT code, with a search for lower electronic states (132 atoms): 1,462 s on 16 vCPUs (AMD EPYC 9755).", "HSE06-D3(BJ) single points on 4 structures in our DFT code, with a search for lower electronic states (132 atoms): 129 s on one H100.", "r²SCAN+rVV10 force constants by finite differences in our DFT code, 5 runs (124 to 132 atoms): 1,588 to 4,720 s each on 16 vCPUs (AMD EPYC 9755, Intel Xeon).", "r²SCAN+rVV10 force constants by finite differences in our DFT code (8 atoms): 80 s on 8 vCPUs (AMD EPYC).", "search for paths from the adsorbed complex with the learned potential PET-MAD and D3(BJ) (132 atoms): 886 s on 8 vCPUs (AMD EPYC 9755).", "r²SCAN+rVV10 search for a saddle in our DFT code, with the learned potential PET-MAD choosing the steps (132 atoms): 610 s on 16 vCPUs (AMD EPYC 9755).", "search for the lowest product with the learned potential PET-MAD and D3(BJ) (132 atoms): 375 s on 16 vCPUs (AMD EPYC).", "HSE06-D3(BJ) single point in our DFT code, with a search for lower electronic states (132 atoms): 34 s on one H100.", "ωB97M-V single point in our DFT code, with a search for lower electronic states (132 atoms): 106 s on one H100."]}